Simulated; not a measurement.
{"formula": "RbEu2Br5", "space_group": "I4/mcm", "property": "relaxed structure and formation energy", "method": {"name": "r²SCAN+rVV10", "program": "dft"}, "notes": ["A learned potential took the relaxation's first steps, and DFT finished it. No distortion of lower symmetry was looked for, except any that an order of spins or orbitals brings, so the crystal may be unstable against one.", "The hull is built from a list of measured and predicted phases of these elements, in the same method. Most of those were relaxed by a learned potential and then loosely by DFT, which in a few left the potential's cell as it was.", "A label such as Br1 counts that element's sites, in the structure's order.", "The formation energy is relative to bcc Rb, distorted bcc Eu (antiferromagnetic in r²SCAN+rVV10) and solid Br₂.", "r²SCAN can make the volume of a compound of divalent Eu 5% too small.", "r²SCAN+rVV10 can choose the wrong magnetic order, or give one to a crystal that really has none."], "caution": "Some of these results are doubtful; see the notes after them.", "structure": {"cell": {"a": 8.39, "c": 14.215}, "sites": [["Rb", "4a", 0, 0, 0.25], ["Eu", "8h", 0.1556, 0.6556, 0], ["Br", "4c", 0, 0, 0], ["Br", "16l", 0.1486, 0.6486, 0.3655]], "relaxed_in": "r²SCAN+rVV10", "before_relaxation": {"source": "a calculated one from the Open Quantum Materials Database", "space_group": "I4/mcm", "cell": {"a": 8.36, "c": 14.691}, "sites": [["Rb", "4a", 0, 0, 0.25], ["Eu", "8h", 0.1576, 0.6576, 0], ["Br", "4c", 0, 0, 0], ["Br", "16l", 0.1477, 0.6477, 0.3719]]}}, "values": {"formation_energy_eV_per_atom": -2.259, "energy_above_hull_meV_per_atom": 18, "cohesive_energy_eV_per_atom": 3.89, "band_gap_eV": 1.12, "gap_is_direct": true, "least_direct_gap_eV": 1.12, "density_g_per_cm3": 5.24, "volume_Å3_per_atom": 31.27, "magnetic_order": "ferromagnetic", "kind_of_order_is_decided_in_this_method": false, "net_moment_μB_per_formula_unit": 14.0, "dimensions_of_bonding": 3, "is_polar": false, "nearest_neighbours_Å": {"Eu–Br": 3.01, "Rb–Br": 3.55}, "neighbours": {"Rb": "10 Br (2 at 3.55 and 8 at 3.60 Å)", "Eu": "8 Br (2 at 3.01, 2 at 3.17 and 4 at 3.19 Å) and 1 Eu at 3.69 Å", "Br1": "4 Eu at 3.17 Å and 2 Rb at 3.55 Å", "Br2": "3 Eu (1 at 3.01 and 2 at 3.19 Å) and 2 Rb at 3.60 Å"}, "lowest_mixture_of_other_formulas": [{"formula": "EuBr2", "space_group": "P4/n", "share_of_atoms": 0.656, "formation_energy_eV_per_atom": -2.329, "structure_is_from": "the Materials Project"}, {"formula": "Rb4EuBr6", "space_group": "R-3c", "share_of_atoms": 0.344, "formation_energy_eV_per_atom": -2.082, "structure_is_by_analogy": true}], "energy_above_that_mixture_meV_per_atom": -15}, "notes_on_the_results": {"notes": ["Through its 8 Br, Eu shares faces with 5 Eu, and corners with 2 Eu. That count leaves out Rb.", "The crystal lies 18 meV per atom above another structure of this formula, one built by analogy with a form of RbSr₂Br₅, in space group P2_1/c. That structure has a formation energy of −2.277 eV per atom and 31.4 Å³ per atom, and is listed with 32 atoms in its primitive cell. On its own mesh of k-points, that structure's gap is 1.4 eV in r²SCAN+rVV10 (a full calculation may find another magnetic order, and a gap that differs by about 1 eV).", "The magnetic order is undecided, since the lowest states are too close to rank with confidence.", "The band gap is direct, at the zone-boundary point k = (0, 0, 1). Both edges of the gap belong to the majority spin. The valence bands are as high at a point near k = (0.6, 0, 0.07), to within 0.01 eV. r²SCAN puts europium's filled 4f states too high, so the real gap may be much wider than r²SCAN's. Here k is in the reciprocal axes of the conventional cell."], "on_the_method": {"known_error": "On compounds with a large volume per atom in our tests, it missed measured formation enthalpies by 0.06 eV per atom and volumes by 1.7% on average. Its competing phases and elements may have used any of our builds. Put on one zero, their energies agreed within 0.13 meV per atom in nine of ten, but about one magnetic run in fifty ended in another state."}}, "run_times": {"relaxation_and_ground_state": ["The learned potential PET-OMat, first guess at the structure, which DFT may not use (16 atoms): 7 s on 4 vCPUs (AMD EPYC).", "r²SCAN+rVV10 single point, 6 runs (16 atoms, spin-polarised): from 19 s to 54 s (both of those: 3×3×3 k-mesh, light settings) on 4 vCPUs, summing to 3.0 min.", "r²SCAN+rVV10 single point, 8 runs (spin-polarised): from 12 s (32 atoms, 16 k-points, light settings) to 57 s (32 atoms, 64 k-points) on 16 vCPUs (Intel Xeon), summing to 3.4 min.", "r²SCAN+rVV10 relaxation (16 atoms, 16 k-points, spin-polarised, 6 steps): 23 s on 16 vCPUs (Intel Xeon).", "r²SCAN+rVV10 single point with band energies, 2 runs (16 atoms, 128 k-points, spin-polarised): 22 s (bands at 21 k-points) and 42 s (bands at 38 k-points) on 16 vCPUs (Intel Xeon).", "Together these used 90 vCPU-minutes."]}}